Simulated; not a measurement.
{"formula": "Co4Pt3", "space_group": "I4/mmm", "property": "magnetocrystalline anisotropy and orbital moments", "method": {"name": "r²SCAN with spin–orbit coupling, in the projected form, by second variation, summed by tetrahedra", "program": "dft", "known_error": "On 20 ferromagnetic metals in our tests, given their measured structures and orders, it had the measured easy direction for 16 and the anisotropy constant within a factor of two for 10, but another order can reverse its sign. r²SCAN has no unique form for spins that can tilt. On 60 random magnets with small cells, in the DFT code but with smearing, older PAW data and coarser k-meshes, the spin–orbit part in its multicollinear form, which we trust less, differed from the projected form's by a median of 21%, and had the other sign for 6. In the projected form, second variation came within 10% of self-consistent runs for 56 of the 58 of those that had both."}, "notes": ["With so heavy an element, second variation can be a third off a self-consistent result.", "The anisotropy is for 0 K, and includes the dipolar energy. We haven't tested the orbital moments against measurements.", "An element's sites are numbered as they come in the structure.", "The remaining notes are on the crystal's structure and ground state.", "r²SCAN puts the magnetic metals Cr, Fe and Co too low in energy beside many of their compounds, so one that has been made can seem unstable, most of all where that element is among its competing phases.", "r²SCAN can give a metal moments that are too large, or that the real one lacks, and can choose the wrong order."], "values": {"anisotropy_constant_MJ_per_m3": -3.62, "anisotropy_energy_meV_per_magnetic_atom": -0.51, "easy_plane_at_right_angles_to": "c", "direction_is_clear_of_the_k_point_error": true, "field_that_turns_it_out_of_the_plane_T": 8.0, "spin_magnetisation_T": 1.14, "orbital_moments_μB": {"spins along c": {"Co1": 0.073, "Co2": 0.084, "Pt1": 0.074, "Pt2": 0.064}, "spins along a": {"Co1": 0.056, "Co2": 0.067, "Pt1": 0.096, "Pt2": 0.078}}}, "structure": {"cell": {"a": 2.675, "c": 25.184}, "sites": [["Co", "4e", 0, 0, 0.1354], ["Co", "4e", 0, 0, 0.4263], ["Pt", "2a", 0, 0, 0], ["Pt", "4e", 0, 0, 0.2924]], "relaxed_in": "r²SCAN", "starting_structure": "a calculated one from the Alexandria database"}, "ground_state": {"method": "r²SCAN", "program": "dft", "energy_above_hull_meV_per_atom": 71, "magnetic_order": "ferromagnetic"}, "notes_on_the_results": {"notes": ["Spin–orbit coupling is added to the collinear state by second variation. In r²SCAN the spin moments within atomic spheres are Co1 2.11, Co2 2.10, Pt1 0.33, Pt2 0.28 μB. The magnetic atoms are taken to be those of Co1 and Co2.", "The spins lie in the plane at right angles to c. Along c they cost 0.51 meV per magnetic atom more, so K = −3.62 MJ/m³, to within about 0.18 from the k-points and how they are summed.", "In meV per magnetic atom, the energy along a less that along c is made of −0.43 from spin–orbit coupling in second variation with smearing, −0.05 from removing the smearing and −0.03 from the dipolar fields between the atoms (without a sample's shape). Half the change in each element's spin–orbit energy is Co +0.13, Pt −0.40. That splits what two elements cause together equally between them, and would add up to the first part if second order were exact. Here the shares add up to −0.27, which is far from it, so they are at best a rough guide to which element causes the anisotropy.", "Orbital moments are means over a site's atoms, projected on orthogonalised (Löwdin) atomic orbitals, in second variation, and positive where parallel to the atom's spin.", "As a magnet it has no easy axis, and so no magnetic hardness.", "The dipolar part is summed over the spin density of the run without spin–orbit coupling. It leaves out each atom's field on itself, taking an atom to be all the points that lie nearest to it.", "In its projected form, r²SCAN sees the spin density only along the direction that is being tested, so a tilt of the spins away from that direction has no exchange field.", "The finest k-mesh has 10,584 points. The directions' energies are summed on it by tetrahedra, which have no smearing but converge more slowly with the k-mesh. The density, the spin and orbital moments and the elements' shares have a Gaussian smearing of 0.1 eV. The PAW data and the cutoff, of 627 eV, are the defaults of the DFT code."]}, "run_times": {"this_property": ["r²SCAN single point (7 atoms, 392 k-points, spin-polarised): 43 s on 4 vCPUs (Intel Xeon).", "NumPy and SciPy, dipolar sum over the spin density: 5 s on 4 vCPUs (Intel Xeon).", "r²SCAN single point with force-theorem magnetic anisotropy, continued from the converged state, 3 runs (7 atoms, 392 k-points, spin-polarised): from 5.1 min to 23 min (10,584-point k-mesh for the non-self-consistent bands) on 4 vCPUs (Intel Xeon), summing to 43 min.", "Together these used 2.9 vCPU-hours."]}}